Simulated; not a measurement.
{"material": "amorphous SiO₂/largely crystalline HfO₂ with an oxide layer of 75% U and 25% Te", "family": "dipole layers between amorphous silica and largely crystalline hafnia", "design": {"dopant": "Te", "codopant": "U", "share": 75}, "added_cations_1e14_per_cm2": {"Te": 1.81, "U": 5.44}, "method": "Learned potentials made this structure. NEP89 quenched the two films, and PET-MAD relaxed them, and then, with every mass set to 25 u, melted the middle of the stack at 5000 K, held it at 3200 K for 4.5 ps, cooled it to 1400 K in 9 ps and then to 100 K, and relaxed it. r²SCAN at 500 eV (PAW, Γ point, dipole correction) then relaxed it for up to 12 steps, towards 0.12 eV/Å. Atoms tagged 0 stayed where the potentials put them, and those tagged 2 moved as one body. The undoped stacks' and crystalline oxides' values were calculated beforehand in the DFT code, with the same PAW files. A threshold shift is the vacuum step of a blank, which is the same stack with a layer of HfO₂, less this stack's.", "check_against_measurements": "This method missed its check: for six elements, differences between mean shifts were 0.32 V off, where 0.25 was allowed and predicting no change gives 0.44. That supports a large change's direction, and not its size. The other quantities are unchecked. No measured shift was compared for Te. No measured shift was compared for U.", "limits": "There is no silicon channel, gate metal or fixed charge, and the layer was put at the interface by hand. The potentials have no explicit long-range electrostatics. PET-MAD's energies favour large dipoles more than r²SCAN's do, so it probably exaggerates differences between layers. The slab's free faces can set its gap. The melt's height is fixed by an assumed volume for each oxide, which the added thickness mostly repeats.", "note": "This is one small glass. Its step scatters from glass to glass by 0.6 to 1.2 V, depending on the layer, so only the mean of many is a prediction. A state's shares are as the DFT code divides it among the atoms, and another division would give other shares.", "zero_of_the_shifts": "The blank only adds HfO₂ to HfO₂, which should shift nothing, yet its vacuum step lies 0.26 ± 0.05 V from that of the stack with no layer, for an unknown cause. So the zero of these shifts is unsure by about that much, and those from the blank were mostly more negative than the measured ones.", "threshold_shift_of_all_cells_V": {"mean": -0.305, "standard_error": 0.071, "cells": 121, "mean_from_the_stack_with_no_layer": -0.029}, "r2SCAN": {"vacuum_step_hafnia_less_silica_eV": -1.435, "slab_gap_eV": 1.684, "highest_filled_state_shares": {"Si": 0.0, "O": 0.75, "Hf": 0.01, "U": 0.23, "Te": 0.0}, "lowest_empty_state_shares": {"Si": 0.0, "O": 0.12, "Hf": 0.01, "U": 0.87, "Te": 0.0}, "threshold_shift_V": -0.657, "largest_force_left_eV_per_angstrom": 0.115, "dopants": {"Te": {"effective_coordination_number": 3.76, "oxygen_bond_angstrom": 1.952, "share_of_its_oxygens_on_Si": 0.5, "share_of_its_oxygens_on_Hf": 0.25}, "U": {"effective_coordination_number": 3.63, "oxygen_bond_angstrom": 1.945, "share_of_its_oxygens_on_Si": 0.13, "share_of_its_oxygens_on_Hf": 0.52}}, "Si_O_Si_bridges": 41, "oxygens_on_one_Si": 14, "O_O_bonds": 0}, "structure_from_the_learned_potentials": {"cell_angstrom": [10.5, 10.5, 30.0], "elements": "Si O Si Si Si O O O O Si O O Si O O O O O Si O O Si O O Si Si O Si O Si O O O O Si O O Si O Si O O O Si Si O Si Si Si O Si O O O Si O O O O O O O O Si O O O O O Si O O O Hf Hf Hf Hf Hf Hf O Hf O Hf O O O O O Hf Hf O O O O Hf O O O Hf O O O O O Hf O O O O Hf Hf Hf Hf O O O O O O O O Hf O Hf O O O Hf O O O O Hf O O O O Hf O Hf O O Hf O O O O O O O U O O U U O O U O O U O O Te U O O O O O Te O O O", "tags": "111101100011101111100011001001100010010001111001001111000110010000110111121221211111212122211222211112121211212212112211112112211122112222221222111111111111111111111111111111", "positions_angstrom": [[8.552, 8.676, 11.938], [5.304, 3.783, 20.954], [7.591, 6.01, 13.051], [2.15, 7.022, 9.238], [8.864, 7.868, 6.177], [7.556, 7.581, 12.568], [1.169, 5.754, 9.51], [5.533, 2.681, 6.514], [7.373, 4.471, 5.874], [2.384, 2.802, 8.73], [8.906, 0.54, 14.629], [9.412, 4.274, 10.048], [5.06, 5.67, 11.442], [10.433, 10.126, 8.405], [9.709, 8.983, 13.03], [8.505, 0.895, 9.605], [9.068, 8.068, 10.479], [3.353, 1.712, 9.516], [7.98, 7.721, 9.265], [9.747, 3.645, 5.226], [7.304, 3.575, 8.319], [9.928, 2.061, 5.606], [6.377, 5.314, 12.272], [10.462, 4.733, 14.655], [4.35, 5.27, 8.634], [6.373, 3.944, 7.025], [2.518, 3.346, 13.862], [0.784, 9.171, 7.393], [3.167, 4.187, 8.515], [3.235, 4.799, 13.692], [5.742, 6.47, 17.333], [6.188, 0.344, 5.496], [8.029, 0.079, 7.341], [1.421, 7.861, 8.079], [0.508, 4.48, 10.28], [2.064, 2.247, 7.267], [4.922, 0.519, 7.848], [9.505, 9.515, 14.582], [10.311, 8.581, 6.256], [8.949, 4.845, 6.007], [3.718, 6.763, 8.714], [8.799, 6.27, 17.306], [7.47, 5.977, 14.649], [8.422, 4.7, 8.856], [4.497, 0.559, 9.413], [1.906, 10.106, 6.71], [2.13, 1.106, 6.133], [7.262, 10.483, 10.195], [5.07, 1.144, 6.348], [5.334, 5.141, 7.366], [3.728, 8.468, 11.138], [4.002, 9.632, 10.013], [5.905, 0.858, 10.198], [7.704, 6.099, 9.371], [7.746, 10.481, 5.735], [3.649, 1.097, 5.55], [9.071, 6.394, 5.502], [5.166, 4.976, 9.987], [0.117, 1.928, 12.74], [9.815, 1.931, 7.235], [0.899, 1.515, 5.135], [2.158, 6.005, 13.851], [9.45, 4.824, 7.564], [9.256, 0.728, 8.174], [8.181, 7.773, 7.662], [7.981, 8.925, 5.296], [3.356, 7.124, 16.539], [7.727, 10.072, 11.707], [8.751, 1.072, 5.018], [3.349, 8.655, 17.179], [6.967, 9.001, 9.496], [1.137, 3.107, 9.689], [6.608, 0.604, 19.087], [7.087, 9.129, 24.553], [7.339, 7.132, 16.213], [8.837, 6.545, 23.454], [5.334, 1.293, 23.451], [3.55, 4.981, 20.83], [5.335, 6.542, 23.455], [1.134, 6.253, 17.249], [7.23, 4.706, 20.916], [7.925, 3.143, 14.424], [0.966, 0.037, 17.012], [0.842, 4.662, 11.866], [1.834, 10.424, 24.922], [7.025, 3.33, 19.218], [0.09, 5.136, 22.975], [3.784, 1.17, 19.38], [0.086, 9.132, 24.554], [1.835, 6.543, 23.458], [0.082, 10.386, 22.97], [1.856, 1.076, 21.314], [8.853, 0.508, 21.197], [3.584, 10.381, 22.967], [0.086, 3.879, 24.555], [7.087, 2.406, 23.163], [1.833, 2.73, 24.979], [9.498, 0.122, 17.462], [0.041, 4.699, 20.878], [4.848, 7.272, 11.222], [5.107, 9.028, 20.89], [8.837, 7.98, 24.981], [8.828, 6.235, 21.286], [5.335, 10.422, 24.924], [5.504, 7.486, 19.594], [0.087, 7.662, 23.163], [1.889, 8.846, 17.949], [5.197, 6.341, 21.297], [8.834, 10.422, 24.928], [3.618, 10.299, 20.907], [8.837, 1.294, 23.453], [3.586, 9.129, 24.552], [8.703, 7.211, 19.283], [1.835, 7.983, 24.982], [5.435, 7.954, 14.848], [1.82, 6.309, 21.27], [7.088, 10.379, 22.968], [3.585, 7.655, 23.166], [10.476, 6.083, 19.372], [4.489, 8.783, 18.306], [0.456, 3.651, 18.972], [6.982, 10.244, 20.873], [0.085, 2.414, 23.161], [1.888, 2.349, 19.467], [0.34, 9.378, 15.448], [7.086, 7.656, 23.164], [8.832, 5.172, 24.925], [1.548, 7.441, 19.556], [7.378, 8.41, 20.286], [3.516, 6.422, 19.253], [5.336, 2.73, 24.978], [3.582, 5.129, 22.972], [0.207, 10.25, 20.781], [0.723, 0.662, 19.119], [7.083, 5.13, 22.97], [3.585, 2.406, 23.164], [5.334, 5.171, 24.928], [3.584, 3.878, 24.555], [8.837, 2.73, 24.981], [1.833, 1.295, 23.45], [3.196, 9.738, 15.984], [5.336, 7.981, 24.978], [7.086, 3.878, 24.553], [1.835, 5.173, 24.934], [2.247, 4.04, 16.453], [8.898, 3.647, 21.072], [2.315, 7.794, 10.653], [5.387, 1.074, 21.349], [2.194, 1.652, 17.455], [3.645, 9.071, 12.617], [4.086, 5.306, 16.952], [2.063, 9.012, 20.747], [0.956, 1.583, 15.332], [5.401, 2.417, 19.226], [9.536, 2.55, 14.002], [9.621, 3.324, 16.629], [7.611, 8.541, 17.8], [4.823, 9.612, 14.322], [5.064, 3.683, 17.212], [8.243, 8.72, 15.272], [7.588, 0.052, 16.997], [4.572, 0.808, 13.81], [3.842, 4.943, 12.203], [2.694, 2.337, 15.576], [0.06, 4.8, 17.04], [7.018, 6.034, 19.431], [3.512, 3.729, 19.147], [10.228, 8.554, 19.79], [5.844, 10.243, 16.126], [8.957, 5.276, 12.605], [0.301, 5.948, 13.214], [7.292, 1.844, 16.784], [4.331, 4.971, 14.881], [1.867, 3.727, 21.102]]}, "structure_after_r2SCAN": {"cell_angstrom": [10.5, 10.5, 30.0], "elements": "Si O Si Si Si O O O O Si O O Si O O O O O Si O O Si O O Si Si O Si O Si O O O O Si O O Si O Si O O O Si Si O Si Si Si O Si O O O Si O O O O O O O O Si O O O O O Si O O O Hf Hf Hf Hf Hf Hf O Hf O Hf O O O O O Hf Hf O O O O Hf O O O Hf O O O O O Hf O O O O Hf Hf Hf Hf O O O O O O O O Hf O Hf O O O Hf O O O O Hf O O O O Hf O Hf O O Hf O O O O O O O U O O U U O O U O O U O O Te U O O O O O Te O O O", "tags": "111101100011101111100011001001100010010001111001001111000110010000110111121221211111212122211222211112121211212212112211112112211122112222221222111111111111111111111111111111", "positions_angstrom": [[8.621, 8.708, 11.91], [5.337, 3.941, 20.876], [7.607, 5.939, 13.105], [2.153, 7.02, 9.229], [8.864, 7.868, 6.177], [7.848, 7.455, 12.548], [1.16, 5.758, 9.466], [5.533, 2.681, 6.514], [7.373, 4.471, 5.874], [2.384, 2.802, 8.73], [8.794, 0.762, 14.611], [9.409, 4.296, 10.053], [5.083, 5.748, 11.415], [10.433, 10.126, 8.405], [9.736, 9.226, 12.967], [8.494, 0.86, 9.614], [9.109, 8.149, 10.42], [3.348, 1.721, 9.518], [7.986, 7.737, 9.255], [9.747, 3.645, 5.226], [7.304, 3.575, 8.319], [9.928, 2.061, 5.606], [6.372, 5.354, 12.276], [10.526, 5.012, 14.732], [4.35, 5.27, 8.634], [6.373, 3.944, 7.025], [2.444, 3.613, 13.845], [0.784, 9.171, 7.393], [3.167, 4.187, 8.515], [3.173, 5.045, 13.643], [5.719, 6.731, 17.277], [6.188, 0.344, 5.496], [8.029, 0.079, 7.341], [1.421, 7.861, 8.079], [0.507, 4.499, 10.264], [2.064, 2.247, 7.267], [4.922, 0.519, 7.848], [9.485, 9.772, 14.51], [10.311, 8.581, 6.256], [8.949, 4.845, 6.007], [3.718, 6.763, 8.714], [8.899, 6.582, 17.196], [7.408, 6.056, 14.684], [8.419, 4.71, 8.854], [4.485, 0.568, 9.402], [1.906, 10.106, 6.71], [2.13, 1.106, 6.133], [7.232, 10.456, 10.183], [5.07, 1.144, 6.348], [5.334, 5.141, 7.366], [3.74, 8.492, 11.099], [3.971, 9.637, 9.957], [5.885, 0.85, 10.205], [7.718, 6.114, 9.385], [7.746, 10.481, 5.735], [3.649, 1.097, 5.55], [9.071, 6.394, 5.502], [5.179, 5.001, 9.987], [-0.124, 2.316, 12.774], [9.815, 1.931, 7.235], [0.899, 1.515, 5.135], [2.094, 6.275, 13.696], [9.45, 4.824, 7.564], [9.256, 0.728, 8.174], [8.181, 7.773, 7.662], [7.981, 8.925, 5.296], [3.389, 7.44, 16.398], [7.617, 9.99, 11.704], [8.751, 1.072, 5.018], [3.334, 8.927, 17.118], [6.938, 8.988, 9.466], [1.138, 3.119, 9.694], [6.647, 0.769, 19.034], [7.118, 9.29, 24.482], [7.344, 7.37, 16.132], [8.868, 6.705, 23.383], [5.366, 1.454, 23.38], [3.574, 5.152, 20.767], [5.366, 6.703, 23.384], [1.412, 6.414, 17.464], [7.253, 4.932, 20.85], [7.706, 3.288, 14.642], [0.921, 0.305, 16.96], [0.839, 4.773, 11.836], [1.865, 10.584, 24.851], [7.066, 3.493, 19.194], [0.121, 5.297, 22.904], [3.831, 1.338, 19.296], [0.118, 9.292, 24.483], [1.866, 6.704, 23.387], [0.114, 10.546, 22.899], [1.902, 1.228, 21.241], [8.896, 0.668, 21.135], [3.615, 10.541, 22.896], [0.118, 4.04, 24.485], [7.118, 2.567, 23.093], [1.865, 2.89, 24.908], [9.452, 0.484, 17.383], [0.054, 4.876, 20.825], [4.923, 7.353, 11.177], [5.152, 9.192, 20.847], [8.868, 8.141, 24.91], [8.839, 6.424, 21.23], [5.366, 10.582, 24.853], [5.532, 7.687, 19.506], [0.118, 7.822, 23.092], [1.86, 9.081, 17.854], [5.27, 6.489, 21.218], [8.865, 10.583, 24.857], [3.656, 10.45, 20.819], [8.868, 1.454, 23.382], [3.618, 9.29, 24.481], [8.7, 7.441, 19.176], [1.867, 8.144, 24.911], [5.519, 8.207, 14.75], [1.828, 6.476, 21.153], [7.119, 10.54, 22.897], [3.616, 7.816, 23.095], [10.408, 6.237, 19.296], [4.44, 9.024, 18.287], [0.505, 3.843, 18.918], [7.023, 10.417, 20.82], [0.117, 2.574, 23.09], [1.928, 2.509, 19.424], [0.318, 9.672, 15.385], [7.118, 7.817, 23.094], [8.864, 5.332, 24.854], [1.539, 7.593, 19.424], [7.413, 8.599, 20.227], [3.602, 6.593, 19.191], [5.367, 2.89, 24.907], [3.613, 5.289, 22.901], [0.251, 10.402, 20.714], [0.705, 0.867, 19.076], [7.115, 5.291, 22.899], [3.616, 2.567, 23.093], [5.365, 5.331, 24.857], [3.616, 4.038, 24.484], [8.869, 2.891, 24.91], [1.864, 1.456, 23.379], [3.228, 10.018, 15.929], [5.367, 8.141, 24.907], [7.117, 4.038, 24.482], [1.867, 5.333, 24.864], [2.24, 4.263, 16.429], [8.91, 3.844, 21.015], [2.336, 7.773, 10.653], [5.418, 1.255, 21.266], [2.194, 1.879, 17.415], [3.662, 9.129, 12.563], [4.038, 5.602, 16.921], [2.107, 9.178, 20.611], [0.919, 1.85, 15.326], [5.444, 2.606, 19.158], [9.322, 2.884, 14.072], [9.54, 3.701, 16.673], [7.543, 8.758, 17.738], [4.781, 9.824, 14.241], [5.062, 4.031, 17.177], [8.28, 8.889, 15.188], [7.552, 0.33, 16.925], [4.387, 0.982, 13.718], [3.815, 5.119, 12.171], [2.657, 2.577, 15.521], [0.128, 5.072, 17.111], [7.058, 6.218, 19.319], [3.549, 3.874, 19.112], [10.262, 8.729, 19.686], [5.863, 10.518, 15.968], [8.908, 5.002, 12.786], [0.263, 6.041, 13.156], [7.026, 2.108, 16.932], [4.238, 5.282, 14.848], [1.892, 3.895, 21.053]]}, "run_times": ["melt and quench of 2 cells with the learned potential PET-MAD, 64 runs (174 atoms): 2,227 to 6,177 s each on 4 vCPUs (AMD EPYC, Intel Xeon).", "r²SCAN relaxation, 127 runs (174 atoms): 573 to 6,241 s each on 16 vCPUs (AMD EPYC, Intel Xeon).", "HSE06 single point, 4 runs (174 atoms): 844 to 1,177 s each on 16 vCPUs (AMD EPYC)."]}